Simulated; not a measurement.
{"formula": "ZnGeP2", "space_group": "I-42d", "property": "refractive index and optical absorption", "method": {"name": "r²SCAN by independent particles, moved to HSE06's gap, without excitons, local fields, phonons or spin–orbit coupling", "program": "dft", "known_error": "In our tests on 54 crystals with direct gaps over 1.2 eV, it missed the refractive index measured below the gap by 3% on average, while Abbe numbers were about a quarter too high, and absorption near the edge was often only half the measured."}, "notes": ["The onsets share the error of HSE06's gap. In our tests on 150 semiconductors to which it gave 1 to 4 eV, HSE06 missed the measured gap by 0.3 eV on average, and was up to about 1 eV too narrow in ionic ones.", "The remaining notes are on the crystal's structure and ground state.", "The gap in r²SCAN is typically 20 to 30% too narrow, by our tests."], "caution": "The crystal's structure or ground state is in some doubt; see the notes after the results.", "structure": {"cell": {"a": 5.447, "c": 10.73}, "sites": [["Zn", "4a", 0, 0, 0], ["Ge", "4b", 0, 0, 0.5], ["P", "8d", 0.2542, 0.25, 0.125]], "relaxed_in": "r²SCAN", "starting_structure": "a measured one from the Crystallography Open Database"}, "values": {"refractive_index_at_long_wavelengths": 3.16, "electronic_permittivity": 9.96, "refractive_index_at_589_nm": 3.6, "refractive_index_at_589_nm_by_polarisation": {"across c": 3.59, "along c": 3.64}, "birefringence_at_long_wavelengths": 0.022, "birefringence_at_589_nm": 0.054, "abbe_number": null, "onset_of_direct_absorption_at_1_per_μm_eV": 2.37, "onset_above_band_gap_eV": 0.48, "onset_of_direct_absorption_at_10_per_μm_eV": 2.79, "direct_absorption_at_589_nm_per_μm": 0, "efficiency_of_an_ideal_solar_cell_0.5_μm_thick_by_direct_absorption_percent": 11.7}, "measured": ["The measured refractive index is 3.114, for light of 10.5 μm polarised along c (quoted by Durvasula and Murarka, GACIAC HB-84-01, 1984).", "The measured refractive index is 3.074, for light of 10.5 μm polarised in the basal plane (quoted by Durvasula and Murarka, GACIAC HB-84-01, 1984).", "An index that is measured with visible or near-infrared light lies above its long-wavelength limit, and the more so the nearer the light is to the gap.", "Measured: electronic permittivity 10.07 (chalcopyrite).", "Measured: refractive index 3.14 (at 2300 nm).", "Measured: refractive index 3.149 (at 2000 nm, in the basal plane).", "Measured: refractive index 3.2786 (at 1064 nm, along c).", "Measured: refractive index 3.09 (chalcopyrite).", "Measured: refractive index 3.1889 (at 2000 nm, along c).", "Measured: refractive index 3.0552 (at 12000 nm, in the basal plane, 300 K).", "Measured: refractive index 3.1183 (single crystal, at 10000 nm, along c).", "Measured: size of the birefringence 0.04 (at 10600 nm).", "Measured: size of the birefringence 0.039 (single crystal, positive uniaxial).", "Measured: size of the birefringence 0.039 (single crystal, positive (ne > no))."], "ground_state": {"method": "r²SCAN", "program": "dft", "energy_above_hull_meV_per_atom": 0, "magnetic_order": "none"}, "notes_on_the_results": {"notes": ["Every transition is moved up by 0.41 eV, which makes the least direct gap 2.04 eV, as in HSE06. The band gap in HSE06 is 1.89 eV, and without phonons nothing is absorbed between the two.", "The transition across r²SCAN's least direct gap, at Γ, is forbidden or nearly so: its Kane energy 2|p|²/m is under 0.01 eV. The first transition at that point whose mean Kane energy is 1 eV or more lies 0.23 eV higher.", "Direct absorption that is under 1 per μm, but can still matter in a thick piece, begins at the least direct gap of 2.04 eV.", "The polarisations' onsets lie close together: their spread, from where one reaches 1 per μm to where all do, is 0.08 eV.", "Up to 9 eV, the mean ε₂, smoothed, has a peak of 18 at 4.8 eV.", "The mean index rises by 0.5488 from 656 to 486 nm, for an Abbe number of 4.8, which doesn't count, since the crystal absorbs at or near those wavelengths.", "Sunlight (AM1.5G) offers 17.3 mA/cm² above the band gap of 1.89 eV, of which a film 500 nm thick on a mirror, with no reflection at its front, absorbs 8.1. With only the radiative loss of a perfect absorber with that gap, a film's efficiency would be 11.7%.", "The remaining notes are on the crystal's structure and ground state.", "Learned potentials relaxed some other structures of this formula and put them higher, and DFT didn't calculate them, so one may still be lower."]}, "run_times": {"this_property": ["HSE06 single point with band energies (8 atoms, 5×5×5 k-mesh, bands at 3 k-points): 1.7 min on 16 vCPUs (Intel Xeon).", "r²SCAN single point with independent-particle optics, 2 runs (8 atoms, 5×5×5 k-mesh): 7 s (1 k-point for the optics, 14 empty bands) and 2.9 min (32 empty bands) on 4 vCPUs (Intel Xeon).", "Together these used 40 vCPU-minutes."]}}